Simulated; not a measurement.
{"formula": "CaCN2", "space_group": "R-3m", "property": "point defect", "of": {"defect": "Ca vacancy"}, "method": {"name": "r²SCAN supercell at one k-point, searched from several starting structures in PBEsol, corrected for its size, and set against HSE06's band edges", "program": "VASP 6.6.1, with our DFT code for the band edges and the permittivity, and pydefect 0.10.1 for the correction", "known_error": "This sort of defect wasn't checked systematically, but donors' levels deeper than 0.1 eV were 0.4 eV from measured ones on average, and anion vacancies' 0.6 eV, and localised holes were up to 0.8 eV too deep; formation energies were 0.5 eV off for Schottky and Frenkel pairs, nearly all in halides, and a like calculation of neutral oxygen vacancies was 0.8 eV off."}, "notes": ["Charges from +4 to −2 were calculated, in a supercell of 64 atoms whose images lie 9.8 Å apart. There, at one mean-value k-point, away from Γ, VASP relaxed 31 defect structures with PBEsol, and then, with r²SCAN, the best at each charge that the defect held. A relaxation stops, often at its first step in the second functional, once it is predicted to gain under 4 meV more in the first or 8 meV in the second, and that gain is counted. One that runs out of steps may have up to 50 meV left. The size correction (after Kumagai and Oba) uses a static permittivity of 6.1 to 10.3 by axis.", "At a charge of 0 or above, the vacancy's holes can bond the anions around it in many ways. So further starting structures brought those anions together, or moved one towards the empty site. The most promising new structures, if any, were also relaxed in r²SCAN, and count where it finds them clearly lower. A still lower one isn't ruled out.", "The remaining notes are on the crystal's structure and ground state.", "The gap in r²SCAN is typically 20 to 30% too narrow, by our tests."], "caution": "Some of these results are doubtful; see the notes after them.", "values": {"host_band_gap_eV": 4.82, "stable_charges": [0, -1, -2], "transition_levels": [{"charges": "0/-1", "above_valence_band_eV": null, "below_conduction_band_eV": null}, {"charges": "-1/-2", "above_valence_band_eV": 1.46, "below_conduction_band_eV": 3.36, "kind": "hole localised at the defect"}], "formation_energy_with_fermi_level_at_valence_band_top_eV": {"+2": 7.32, "0": 6.44, "-1": 6.76, "-2": 8.21}, "formation_energy_with_fermi_level_in_mid_gap_eV": 3.4, "growth_for_these_energies": {"favours_the_defect": "most", "chemical_potentials_from_elements_at_0_K_eV": {"Ca": -2.04}, "in_equilibrium_with": ["elemental C", "N₂ gas at 1000 K and 1 bar"]}, "opposite_growth": {"chemical_potentials_from_elements_at_0_K_eV": {"Ca": -0.51}, "in_equilibrium_with": ["solid Ca₄(CN₂)N₂ from the Materials Project", "solid Ca₂C₃ from our own calculations"], "adds_to_formation_energy_eV": 1.53}, "unpaired_electrons": {"0": 0, "-1": 1, "-2": 0}, "capture_of_a_carrier": {"charge_before": -1, "captures": "electron", "zero_phonon_line_eV": 3.36, "relaxation_energy_eV": 0.78, "mean_phonon_energy_meV": 68, "huang_rhys_factor": 11.5, "classical_barrier_to_nonradiative_capture_eV": 2.15, "emission_peak_if_radiative_eV": 2.58, "emission_width_at_300_K_eV": 0.58}}, "structure": {"cell": {"a": 3.683, "c": 14.795}, "sites": [["Ca", "3a", 0, 0, 0], ["C", "3b", 0, 0, 0.5], ["N", "6c", 0, 0, 0.417]], "relaxed_in": "r²SCAN", "starting_structure": "a measured one from the Crystallography Open Database"}, "ground_state": {"method": "r²SCAN", "program": "our DFT code", "energy_above_hull_meV_per_atom": 0, "magnetic_order": "none"}, "notes_on_the_results": {"notes": ["Aligned by the mean electrostatic potential, HSE06's valence-band top lies 0.49 eV below r²SCAN's, and its conduction-band bottom 0.34 eV above r²SCAN's, whose gap is 3.99 eV with the supercell's settings. Unless it is said below, a deep level stays put while those edges move, so its depth changes by that edge's shift.", "The level (0/−1) isn't settled, since if the localised hole comes out too deep, it comes out too near the valence band. The crossing (0/−2) doesn't depend on that, and lies 0.89 eV above the valence-band top. At the level (−1/−2) the hole is localised on and around one N (one with 1 C and 2 Ca neighbours). Its energy is taken from the orbital that it empties, in the distorted cell with that orbital filled, since r²SCAN would spread it out, and moves with the valence-band top from r²SCAN to HSE06. No positive state was found to be stable in the gap (though the crossing (+2/0) lies only 0.44 eV inside the valence band).", "At a charge of −2, its 6 nearest N (at first 2.46 Å away) move about 0.4 Å outwards. At a charge of 0, one N atom nearby moves 1.7 Å towards the site, and then has 1 N at 1.11 Å, while one other N atom moves 1.6 Å towards the site. At a charge of −1 the defect has the localised hole. 45% of its orbital is on one N, with 40% on another N nearby. The first N's bond to C, of 1.22 Å, hardly changes, and its 2 bonds to Ca, of 2.37 Å, lengthen by 0.10 Å.", "At a charge of −1 the defect can capture an electron from the conduction-band bottom, which frees 3.36 eV. The atoms then move, by 1.8 amu^½ Å in mass-weighted distance, and give 0.78 eV to phonons, so the emission peaks at 2.58 eV. Of that relaxation, 0.38 eV is the correction for the cell's size, mostly for the ions' polarisation beyond it. The motion and its forces are only those within the cell. By the forces that set off that motion, the phonons' mean energy is 68 meV, and so the Huang–Rhys factor is 11. That makes the band 0.54 eV wide at half its height in the cold, and 0.58 eV at 300 K. The two states' parabolas cross 2.1 eV up, which is the classical barrier to capture without light. Any error in HSE06's gap passes into these energies. Stiff modes rule the phonons' mean energy, so the Huang–Rhys factor is a lower bound. The electron is taken from its band's edge, though by this method it first traps itself in this crystal, by 0.50 eV, which would lower the zero-phonon line by as much. In our tests in GaN, this method's emission peaks were 0.15 to 0.9 eV too low.", "By this method a hole also traps itself in the perfect crystal, by 0.17 eV, so no more than the rest of its depth binds it to the defect.", "These numbers aren't settled, and are only for information. Counted from the valence-band top, the runs put the level (0/−1) at 0.32 eV.", "With the Fermi level at the valence-band top, the formation energy is 8.18 eV at a charge of +3. By these runs that charge is never stable, and in a larger cell the defect may not keep it.", "N₂ is taken as no richer than at 1000 K and 1 bar, and all else is at 0 K. With the Fermi level less than 0.71 eV below the conduction-band bottom its energy is below zero, so it would form until it had pushed the Fermi level back.", "Only the nearest neighbours are listed, so longer bonds may be left out. HSE06 often makes so wide a gap too narrow, by a few tenths of an eV or, in the widest, by over 2 eV, so levels may lie further from one edge or both than is given, and one just inside the true gap may be missed. The edges' error also passes into the formation energies of charged states, and of those with a shallow or localised carrier."]}, "run_times": {"this_property": ["Our DFT code, r²SCAN single point (4 atoms, 196 k-points): 3 s on 4 vCPUs (AMD EPYC).", "Our DFT code, HSE06 single point with band energies (4 atoms, 108 k-points, bands at 3 k-points): 8 s on 16 vCPUs (AMD EPYC).", "Our DFT code, r²SCAN single point with band energies (4 atoms, 320 k-points, bands at 4 k-points): 5 s on 4 vCPUs (AMD EPYC).", "Our DFT code, r²SCAN DFPT Γ-point phonons, permittivity and Born charges with their ground state (4 atoms, 196 k-points, further k-points of its own for the field's response): 13 s on 4 vCPUs (AMD EPYC).", "pydefect, finite-size charge corrections, 39 runs: 2 to 6 s each on 4 vCPUs, summing to 95 s.", "Its runs, timed or not, include those on the perfect crystal, and any on an element, but not those behind its hull of competing phases."]}}